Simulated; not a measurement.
{"formula": "Ba8Pt5", "space_group": "Amm2", "property": "electric field gradients and quadrupole couplings", "method": {"name": "r²SCAN", "program": "dft", "known_error": "These runs use's own PAW data, which differ from the ground state's."}, "notes": ["The gradients are for atoms at rest. Vzz is the tensor's principal value of largest size. A coupling is the size of eQVzz/h, for the isotope's tabulated quadrupole moment Q (Stone, IAEA, INDC(NDS)-0833, 2021). A site's number counts its element's sites in the structure's order.", "Spin–orbit coupling is left out, which can move the gradients at and beside Pt. In our tests it moved some heavy elements' by next to nothing, and Bi's in Bi₂Se₃ by over half."], "caution": "Some of these results are doubtful; see the notes after them.", "values": {"sites": {"Ba1": {"Vzz_1e21_V_per_m2": -4.42, "asymmetry": 0.5, "isotope": "137Ba", "quadrupole_coupling_size_MHz": 25.2, "highest_NQR_line_MHz": 13.1}, "Ba2": {"Vzz_1e21_V_per_m2": 5.19, "asymmetry": 0.48, "isotope": "137Ba", "quadrupole_coupling_size_MHz": 29.6, "highest_NQR_line_MHz": 15.4}, "Ba3": {"Vzz_1e21_V_per_m2": 5.74, "asymmetry": 0.84, "isotope": "137Ba", "quadrupole_coupling_size_MHz": 32.7, "highest_NQR_line_MHz": 18.2}, "Ba4": {"Vzz_1e21_V_per_m2": 6.32, "asymmetry": 0.75, "isotope": "137Ba", "quadrupole_coupling_size_MHz": 36.0, "highest_NQR_line_MHz": 19.6}, "Ba5": {"Vzz_1e21_V_per_m2": -5.98, "asymmetry": 0.13, "isotope": "137Ba", "quadrupole_coupling_size_MHz": 34.1, "highest_NQR_line_MHz": 17.1}, "Pt1": {"Vzz_1e21_V_per_m2": -14.8, "asymmetry": 0.47, "Vzz_axis": "along b"}, "Pt2": {"Vzz_1e21_V_per_m2": 4.84, "asymmetry": 0.27, "Vzz_axis": "at 61° to its shortest bond (to Ba)"}, "Pt3": {"Vzz_1e21_V_per_m2": -9.4, "asymmetry": 0.09, "Vzz_axis": "at 75° to its shortest bond (to Ba)"}}}, "structure": {"cell": {"a": 4.497, "b": 23.111, "c": 8.771}, "sites": [["Ba", "2a", 0, 0, 0], ["Ba", "2b", 0.5, 0, 0.3779], ["Ba", "4d", 0, 0.1037, 0.6459], ["Ba", "4d", 0, 0.2269, 0.3784], ["Ba", "4e", 0.5, 0.1484, 0.0665], ["Pt", "2b", 0.5, 0, 0.7433], ["Pt", "4d", 0, 0.0936, 0.2654], ["Pt", "4e", 0.5, 0.2141, 0.674]], "relaxed_in": "r²SCAN", "starting_structure": "a calculated one from the Open Quantum Materials Database"}, "ground_state": {"method": "r²SCAN", "program": "dft", "energy_above_hull_meV_per_atom": 47, "magnetic_order": "none"}, "notes_on_the_results": {"notes": ["By Löwdin's projections in the DFT code, Pt1's d orbitals hold 9.22 electrons, and dxy + dx²−y² − (dxz + dyz)/2 − dz² is −0.02, with z along the axis of Vzz; Pt2's d orbitals hold 9.19 electrons, and dxy + dx²−y² − (dxz + dyz)/2 − dz² is +0.01, with z along the axis of Vzz; Pt3's d orbitals hold 9.24 electrons, and dxy + dx²−y² − (dxz + dyz)/2 − dz² is −0.02, with z along the axis of Vzz. These counts move charge from anions to cations, so they compare only between sites with like neighbours, and to about 0.03 electron. A positive imbalance makes Vzz more positive, but uneven p orbitals, which aren't counted, often outweigh it.", "The gradient at Pt1, Pt2 and Pt3 is what is left of large parts that cancel.", "At Ba1, Ba2, Ba3, Ba4 and Ba5, a coarser mesh of k-points may change the gradient by up to a quarter, or by 0.04 × 10²¹ V/m² where it is small.", "We haven't compared a gradient at Pt1, Pt2 and Pt3 with measurement, so the known error doesn't cover it.", "Where the asymmetry is near 1, Vzz's sign and axis say little."]}, "run_times": {"this_property": ["r²SCAN single point with electric field gradients (13 atoms, 400 k-points): 4.0 min on 4 vCPUs (Intel Xeon).", "r²SCAN single point with electric field gradients on a coarser k-mesh as a check (13 atoms, 216 k-points): 2.1 min on 4 vCPUs (Intel Xeon).", "r²SCAN single point (13 atoms, 216 k-points): 38 s on 16 vCPUs (AMD EPYC).", "Together these used 34 vCPU-minutes."]}}